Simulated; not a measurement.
{"series": "AlH(N(CH3)2)2*, on the clean faces of conductors", "what_changes": "the face", "about": "These values are gathered from the members' own records, and the series may have further members that aren't given here. A pair of members is compared in the methods that have both. The methods disagree on it if two put it in opposite orders, each by more than any stated margin, and it's otherwise too close to tell if one is within that margin. Signs are counted likewise. A percentage is null where the mean size is within the margin. Agreement between methods doesn't show that they're right.", "quantities": [{"quantity": "the energy of AlH(N(CH3)2)2(g) → AlH(N(CH3)2)2*, in eV", "methods_and_checks": ["Plane-wave PAW DFT. rev-vdW-DF2 made the structures and vibrations, from starts that learned potentials proposed, and r²SCAN+rVV10, optB88-vdW and RPBE are single points on those structures. optB88-vdW is close kin to rev-vdW-DF2, so their agreement shows little, and RPBE has no dispersion, so it binds large fragments too weakly. A star marks what is adsorbed. Each fragment is alone in its cell on a clean face, where a film that grows is crowded and rough. Energies are electronic, with no zero-point energy unless they say so. Against 9 binding energies of H, O and small molecules on Ru, Rh and Ir, derived from measurements, the mean absolute error was 0.33 eV (29% of the mean size) in rev-vdW-DF2, 0.49 (43%) in r²SCAN+rVV10, 0.33 (29%) in optB88-vdW and 0.29 (25%) in RPBE. In rev-vdW-DF2, all of them were too strong. RPBE's error is mostly that of NH₃ and two alkanes, which it binds too weakly or not at all. In rev-vdW-DF2, 7 differences between them of over 0.2 eV (0.61 on average) were 25% off, and 100% had the right sign. So rev-vdW-DF2 missed our pass mark (0.2 eV and 25%, with differences under 50% off and 85% right in sign). Trends between faces are barely tested. No measured case had a halogen, a precursor or a large ligand, or was on Mo or a compound. In all 26 whole reactions that were checked against tabulated enthalpies (of metal halides, carbonyls and RuO₄), all four methods put the way from the gaseous precursor to the film too far uphill, by a mean 1.6 to 1.9 eV a molecule (47% to 57% of the mean size). Their spread doesn't show this error, and how it's shared among the steps is unknown."], "members": [{"member": "Al₃Sc(111)", "rev-vdW-DF2": -2.11, "r²SCAN+rVV10": -2.23, "optB88-vdW": -2.18, "RPBE": -0.93}, {"member": "Al₃Ta(110)", "rev-vdW-DF2": -3.03, "r²SCAN+rVV10": -3.31, "optB88-vdW": -3.01, "RPBE": -1.71}, {"member": "Al₃Ti(110)", "rev-vdW-DF2": -2.81, "r²SCAN+rVV10": -3.07, "optB88-vdW": -2.79, "RPBE": -1.51}, {"member": "CoAl(110)", "note": "In DFT 1 of its 5 starts didn't stay whole, and the lowest of those became Al(N(CH3)2)2* + H*, so this minimum may be a high and short-lived one, whose energy is no guide to how strongly the face binds it.", "rev-vdW-DF2": -3.3, "r²SCAN+rVV10": -3.61, "optB88-vdW": -3.28, "RPBE": -1.81}, {"member": "D0₂₃-ZrAl₃(110)", "rev-vdW-DF2": -3.05, "r²SCAN+rVV10": -3.3, "optB88-vdW": -3.02, "RPBE": -1.76}, {"member": "NiAl(100)", "rev-vdW-DF2": -3.45, "r²SCAN+rVV10": -3.7, "optB88-vdW": -3.53, "RPBE": -1.95}, {"member": "NiAl(110)", "rev-vdW-DF2": -2.67, "r²SCAN+rVV10": -3.06, "optB88-vdW": -2.65, "RPBE": -1.17}, {"member": "Ni₂Al₃(10-11)", "rev-vdW-DF2": -3.22, "r²SCAN+rVV10": -3.44, "optB88-vdW": -3.31, "RPBE": -1.83}, {"member": "RhAl(110)", "rev-vdW-DF2": -3.35, "r²SCAN+rVV10": -3.7, "optB88-vdW": -3.35, "RPBE": -1.87}, {"member": "RuAl(100)", "rev-vdW-DF2": -3.33, "r²SCAN+rVV10": -3.6, "optB88-vdW": -3.35, "RPBE": -1.96}, {"member": "RuAl(110)", "rev-vdW-DF2": -3.48, "r²SCAN+rVV10": -3.92, "optB88-vdW": -3.4, "RPBE": -1.77}, {"member": "γ-TiAl(110)", "rev-vdW-DF2": -2.86, "r²SCAN+rVV10": -3.15, "optB88-vdW": -2.86, "RPBE": -1.63}, {"member": "θ-CuAl₂(001)", "rev-vdW-DF2": -2.67, "r²SCAN+rVV10": -2.95, "optB88-vdW": -2.74, "RPBE": -1.27}, {"member": "θ-CuAl₂(101)", "rev-vdW-DF2": -2.34, "r²SCAN+rVV10": -2.7, "optB88-vdW": -2.41, "RPBE": -0.87}], "agreement": {"margin": 0.05, "all methods but RPBE": {"on_each_member's_sign": {"agree": 14, "disagree": 0}, "on_each_pair's_order": {"agree": 76, "disagree": 2, "too_close_to_tell": 13}}, "all methods": {"on_each_member's_sign": {"agree": 14, "disagree": 0}, "on_each_pair's_order": {"agree": 70, "disagree": 7, "too_close_to_tell": 14}}, "r²SCAN+rVV10 against rev-vdW-DF2": {"on_each_member's_sign": {"agree": 14, "disagree": 0}, "on_each_pair's_order": {"agree": 82, "disagree": 0, "too_close_to_tell": 9}, "mean_difference": -0.291, "mean_absolute_difference_as_percent_of_the_mean_size": 9.8, "mean_absolute_difference_in_changes_between_members_as_percent_of_their_mean_size": 18.1}, "optB88-vdW against rev-vdW-DF2": {"on_each_member's_sign": {"agree": 14, "disagree": 0}, "on_each_pair's_order": {"agree": 78, "disagree": 0, "too_close_to_tell": 13}, "mean_difference": -0.015, "mean_absolute_difference_as_percent_of_the_mean_size": 1.4, "mean_absolute_difference_in_changes_between_members_as_percent_of_their_mean_size": 12.3}, "RPBE against rev-vdW-DF2": {"on_each_member's_sign": {"agree": 14, "disagree": 0}, "on_each_pair's_order": {"agree": 74, "disagree": 4, "too_close_to_tell": 13}, "mean_difference": 1.4, "mean_absolute_difference_as_percent_of_the_mean_size": 47.1, "mean_absolute_difference_in_changes_between_members_as_percent_of_their_mean_size": 32.0}}}]}